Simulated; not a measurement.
{"formula": "K3NpO2F5", "space_group": "I4_1/a", "property": "core-level binding energy in X-ray photoemission", "of": {"line": "F 1s"}, "method": {"name": "HSE06 without the valence electrons' spin–orbit coupling, with a core electron taken out of one atom in a supercell of 44 atoms, and the valence electrons relaxed (ΔSCF)", "program": "dft", "known_error": "In our tests without moments, this calculation in HSE06 missed 25 measured lines of B to Ti by 0.45 eV on average, mostly on the low side."}, "notes": ["The spins were started in the crystal's ferromagnetic order.", "Counted from the valence band's top, an energy tells as much of that top as of the atom's charge, and a spectrum that is counted from the Fermi level would lie higher.", "The sites of F are numbered as the structure lists them, and a value without a site is the mean over its atoms.", "The energies are the calculation's own, with no measured line to set their scale. In the supercell, the DFT code's search for a lower state of the electrons was off. Satellites, vibrations and surfaces are left out.", "The remaining notes are on the crystal's structure and ground state.", "A partly filled 5f shell has several states in r²SCAN, and a calculation can end in one that is up to 0.1 eV per atom above the lowest, with another gap and another ranking of the magnetic orders.", "The ground state's moments on neptunium are the spins alone, without the orbital moments that spin–orbit coupling brings. The real moments on neptunium, and their order, may be quite different, or they may vanish.", "r²SCAN puts the filled 5f levels of neptunium too high and the empty ones too low, so the real gap may be much wider than r²SCAN's, as it was by 1.5 to 2 eV in our tests of three dioxides.", "With spin–orbit coupling a gap in r²SCAN is usually too narrow, so it needn't be nearer the real one than the gap without.", "r²SCAN can choose the wrong magnetic order, or give one to a crystal that really has none."], "caution": "The crystal's structure or ground state is in some doubt; see the notes after the results.", "structure": {"origin_choice": 2, "cell": {"a": 9.099, "c": 18.008}, "sites": [["K", "4a", 0, 0.25, 0.125], ["K", "4b", 0, 0.25, 0.625], ["K", "16f", 0.207, 0.0141, 0.4853], ["Np", "8e", 0, 0.25, 0.3514], ["O", "16f", 0.0441, 0.4424, 0.8991], ["F", "8e", 0, 0.25, 0.4796], ["F", "16f", 0.0194, 0.3961, 0.2524], ["F", "16f", 0.0541, 0.4798, 0.3936]], "relaxed_in": "r²SCAN", "starting_structure": "a measured one from the Crystallography Open Database"}, "values": {"binding_energy_from_the_valence_band_top_eV": 680.01, "binding_energy_from_the_valence_band_top_by_site_eV": {"F1": 679.75, "F2": 680.06, "F3": 680.1}, "counted_from": "the valence band's top"}, "ground_state": {"method": "r²SCAN", "program": "dft", "energy_above_hull_meV_per_atom": 0, "magnetic_order": "ferromagnetic", "kind_of_order_is_decided_in_this_method": false}, "notes_on_the_results": {"notes": ["The same calculation in plain r²SCAN gives a mean of 682.55 eV. Part of that difference is the core's own, and alike in all of the element's crystals.", "The hole leaves the supercell charged. The DFT code adds 0.96 eV for its periodic images, with the electrons' permittivity of 2.3 to 2.4 that it gives in PBEsol+U.", "The remaining notes are on the crystal's structure and ground state.", "The magnetic order is undecided, since the lowest states are too close to rank with confidence.", "The ground state's band edges weren't searched for again with spin–orbit coupling, so its gap with that may be too wide."]}, "run_times": {"this_property": ["HSE06 single point (44 atoms, 16 k-points, spin-polarised): 23 min on 16 vCPUs (AMD EPYC).", "PBEsol+U DFPT permittivity and Born charges with their ground state (44 atoms, 32 k-points, spin-polarised): 37 min on 16 vCPUs (AMD EPYC).", "pydefect, image-charge correction: 2 s on 4 vCPUs (AMD EPYC).", "HSE06 ΔSCF core-level binding energy from a ground state and a core-hole run, 3 runs (44 atoms, 16 k-points, spin-polarised): 15 to 81 min each on 32 vCPUs (AMD EPYC), summing to 2.9 h.", "r²SCAN single point (44 atoms, 16 k-points, spin-polarised): 40 s on 16 vCPUs (AMD EPYC).", "r²SCAN ΔSCF core-level binding energy from a ground state and a core-hole run, 3 runs (44 atoms, 16 k-points, spin-polarised): 2.9 to 7.1 min each on 16 vCPUs, summing to 14 min.", "Together these used 111 vCPU-hours."]}}